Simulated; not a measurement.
{"formula": "Cs2PbZn2S4", "space_group": "C2/m", "property": "relaxed structure and formation energy", "method": {"name": "r²SCAN+rVV10", "program": "dft"}, "notes": ["A learned potential took the relaxation's first steps, and DFT finished it. No distortion of lower symmetry was looked for, except any that an order of spins or orbitals brings, so the crystal may be unstable against one.", "The values with spin–orbit coupling rest on a further run, with no atom moved. All the others leave it out. In our tests on four compounds of Pb, formation energies lay 0.12 eV per atom below measured enthalpies on average without the coupling, and 0.03 below with it.", "The hull is built from a list of measured and predicted phases of these elements, in the same method. Most of those were relaxed by a learned potential and then loosely by DFT, which in a few left the potential's cell as it was.", "Without spin–orbit coupling, which lowers free atoms of Tl, Pb, Bi and Po, the cohesive energy is too high.", "A label such as S1 counts that element's sites, in the structure's order.", "The formation energy is relative to bcc Cs, fcc Pb, hcp Zn and orthorhombic S₈.", "Our list of phases has no other structure of this formula, so none was compared.", "Without spin–orbit coupling, the gap in r²SCAN+rVV10 of a compound of Pb, Bi or Po can be far wider than the real one, as it is in PbTe and Bi₂Te₃.", "With spin–orbit coupling a gap in r²SCAN+rVV10 is usually too narrow, so it needn't be nearer the real one than the gap without."], "structure": {"cell": {"a": 15.822, "b": 4.065, "c": 8.074, "beta": 109.73}, "sites": [["Cs", "4i", 0.131, 0, 0.5333], ["Pb", "2a", 0, 0, 0], ["Zn", "4i", 0.3277, 0, 0.0293], ["S", "4i", 0.2054, 0, 0.1472], ["S", "4i", 0.4677, 0, 0.2342]], "relaxed_in": "r²SCAN+rVV10", "before_relaxation": {"source": "a calculated one from the Alexandria database", "space_group": "C2/m", "cell": {"a": 16.097, "b": 4.137, "c": 8.216, "beta": 109.9}, "sites": [["Cs", "4i", 0.1294, 0, 0.5367], ["Pb", "2a", 0, 0, 0], ["Zn", "4i", 0.3276, 0, 0.0292], ["S", "4i", 0.2056, 0, 0.1456], ["S", "4i", 0.4676, 0, 0.2314]]}}, "values": {"formation_energy_eV_per_atom": -1.081, "energy_above_hull_meV_per_atom": 21, "cohesive_energy_eV_per_atom": 3.34, "band_gap_eV": 1.85, "gap_is_direct": false, "least_direct_gap_eV": 2.12, "density_g_per_cm3": 4.97, "volume_Å3_per_atom": 27.15, "magnetic_order": "none", "formation_energy_with_spin_orbit_eV_per_atom": -1.054, "band_gap_with_spin_orbit_eV": 1.66, "least_direct_gap_with_spin_orbit_eV": 1.93, "dimensions_of_bonding": 3, "is_polar": false, "nearest_neighbours_Å": {"Zn–S": 2.27, "Pb–S": 2.94, "Cs–S": 3.47}, "neighbours": {"Cs": "7 S at 3.47 to 3.69 Å", "Pb": "6 S (4 at 2.94 and 2 at 3.06 Å) [PbS₆ octahedron, angles 82 to 98°]", "Zn": "4 S (1 at 2.27, 1 at 2.43 and 2 at 2.44 Å) [ZnS₄ tetrahedron, angles 101 to 115°]", "S1": "3 Zn (1 at 2.43 and 2 at 2.44 Å), 1 Pb at 3.06 Å and 3 Cs (2 at 3.60 and 1 at 3.69 Å)", "S2": "1 Zn at 2.27 Å, 2 Pb at 2.94 Å and 4 Cs (2 at 3.47 and 2 at 3.53 Å)"}, "shortest_distances_of_other_pairs_Å": {"Zn–Zn": 3.1, "Pb–Zn": 3.47, "Cs–Zn": 3.93, "Cs–Cs": 4.0}, "lowest_mixture_of_other_formulas": [{"formula": "Cs2Zn3S4", "space_group": "Ibam", "share_of_atoms": 0.5, "formation_energy_eV_per_atom": -1.189, "structure_is_from": "the Materials Project"}, {"formula": "Cs2ZnS2", "space_group": "Ibam", "share_of_atoms": 0.278, "formation_energy_eV_per_atom": -1.29, "structure_is_by_analogy": true}, {"formula": "PbS", "space_group": "Fm-3m", "share_of_atoms": 0.222, "formation_energy_eV_per_atom": -0.671, "structure_is_from": "the Materials Project"}], "energy_above_that_mixture_meV_per_atom": 21}, "notes_on_the_results": {"notes": ["Through its 6 S, Pb shares edges with 2 Pb and 4 Zn, and corners with 2 Zn. Through its 4 S, Zn shares edges with 2 Pb and 2 Zn, and corners with 1 Pb and 2 Zn (Zn–S–Zn 113°). That count leaves out Cs.", "No moments survive from a start with parallel spins.", "The band gap is indirect, from a point near k = (1, 0.18, −0.5) to the zone-boundary point k = (0, 0, 0.5). The least direct gap lies at a point near k = (0, 0.11, 0.47). Here k is in the reciprocal axes of the conventional cell."], "on_the_method": {"known_error": "On compounds with a large volume per atom in our tests, it missed measured formation enthalpies by 0.06 eV per atom and volumes by 1.7% on average. Its competing phases and elements may have used any of our builds. Put on one zero, their energies agreed within 0.13 meV per atom in nine of ten, but about one magnetic run in fifty ended in another state."}}, "run_times": {"relaxation_and_ground_state": ["The learned potential PET-MAD, first guess at the structure, which DFT may not use (9 atoms): 13 s on 4 vCPUs (AMD EPYC).", "r²SCAN+rVV10 single point, 3 runs (9 atoms): from 4 s (24 k-points) to 26 s (160 k-points) on 4 vCPUs, summing to 37 s.", "r²SCAN+rVV10 relaxation (9 atoms, 36 k-points, 5 steps): 21 s on 4 vCPUs (Intel Xeon).", "r²SCAN+rVV10 single point with band energies (9 atoms, 36 k-points, bands at 86 k-points): 6 s on 16 vCPUs (Intel Xeon).", "r²SCAN+rVV10 single point with band energies, 2 runs (9 atoms, 36 k-points): 8 s (bands at 45 k-points) and 10 s (bands at 54 k-points) on 4 vCPUs (AMD EPYC).", "r²SCAN+rVV10+SOC single point with band energies, 2 runs (9 atoms, 24 k-points): 7 s (with a search for the band edges over many further k-points) and 9 s (bands at 13 k-points) on 16 vCPUs (Intel Xeon).", "Together these used 12 vCPU-minutes."]}}